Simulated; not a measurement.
{"formula": "Mn2OF3", "space_group": "Pnma", "property": "orbital make-up of the electronic states", "method": {"name": "r²SCAN+U (U = 1.7 eV on Mn), with Löwdin's projections of the states", "program": "our DFT code", "known_error": "In our tests on eleven compounds of Cr to Ni, VASP's U, which acts on other orbitals than our DFT code's, gave the d states 1 to 9 points more of the valence edge, in one made the lowest empty state another band's, and moved the d states' centre up by up to 0.4 eV and the anion's p down by up to 0.6 in the five where those were compared, while another choice of orbitals often changes a share by 10 to 60% of itself."}, "notes": ["Our DFT code projects the states on free atoms' orbitals, made orthogonal by Löwdin's method, and our own script averages over energy, so counts and shares are approximate.", "A shell's centre is the mean energy of the middle 80% of its filled states, over all its element's atoms, and its marks are the means around their 10% and 90% points. Its count includes its share of the bonds, so a formally empty shell has one too.", "What a shell has below the lowest energy that is counted, as in the 2s bands of N, O and F, is left out, so its count can be short.", "Energies are from the valence-band top, and states are counted down to −12 eV. A shell may have gaps between its marks, so its centre is a mean and needn't be a level. Weight in a distant band can pull a mark far out, and the centre too.", "The U lowers the filled states of the shell that it acts on and raises the empty ones, so these figures depend on its size.", "The shares of the highest filled and the lowest empty state are means over any states that are degenerate with them. Those within 0.3 eV can differ, since a flatter band nearby can outweigh that state.", "The rest of the states lies in shells that aren't named, such as most elements' outer s, or in no orbital, as between the atoms. Most metals' empty p shells aren't projected on, so their neighbours' counts and shares take in part of that weight.", "The remaining notes are on the crystal's structure and ground state.", "In our tests on five chlorides and bromides, the gap in r²SCAN with a U was up to 1.5 eV too narrow. We have tested no fluoride, whose gap may be several eV too narrow.", "r²SCAN+U can choose the wrong magnetic order, or give one to a crystal that really has none."], "caution": "The crystal's structure or ground state is in some doubt; see the notes after the results.", "values": {"filled_shells": {"Mn 3d": {"electrons_per_atom": 5.0, "centre_eV": -3.05, "lower_mark_eV": -6.1, "upper_mark_eV": -0.8}, "O 2p": {"electrons_per_atom": 5.1, "centre_eV": -3.25, "lower_mark_eV": -5.7, "upper_mark_eV": -0.8}, "F 2p": {"electrons_per_atom": 5.7, "centre_eV": -4.96, "lower_mark_eV": -6.4, "upper_mark_eV": -2.9}}, "shares_within_0.3_eV_of_the_valence_band_top_percent": {"Mn 3d": 53, "O 2p": 30, "F 2p": 14, "the rest": 3}, "shares_within_0.3_eV_of_the_conduction_band_bottom_percent": {"Mn 3d": 53, "O 2p": 27, "F 2p": 11, "the rest": 9}, "shares_of_the_highest_filled_state_percent": {"Mn 3d": 57, "O 2p": 23, "F 2p": 17, "the rest": 3}, "shares_of_the_lowest_empty_state_percent": {"Mn 3d": 54, "O 2p": 25, "F 2p": 11, "the rest": 11}, "other_spins_edge_below_the_valence_band_top_eV": 1.76, "other_spins_edge_above_the_conduction_band_bottom_eV": 1.89, "top_and_bottom_have_opposite_spins": false}, "structure": {"cell": {"a": 10.44, "b": 5.951, "c": 4.719}, "sites": [["Mn", "4a", 0, 0, 0], ["Mn", "4c", 0.2178, 0.25, 0.4561], ["O", "4c", 0.0676, 0.25, 0.1923], ["F", "4c", 0.3957, 0.25, 0.7069], ["F", "8d", 0.1599, -0.0001, 0.752]], "relaxed_in": "r²SCAN+U (U = 1.7 eV on Mn)", "starting_structure": "a calculated one from the Materials Project"}, "ground_state": {"method": "r²SCAN+U", "program": "our DFT code", "energy_above_hull_meV_per_atom": 54, "magnetic_order": "ferromagnetic"}, "notes_on_the_results": {"notes": ["The remaining notes are on the crystal's structure and ground state.", "Another structure of this formula, one from the Materials Project in space group Imma, lies 23 meV per atom below the crystal.", "The electrons with a U may settle in several states, and this is the lowest that a search found in this cell."]}, "run_times": {"this_property": ["Our DFT code, r²SCAN+U single point with density of states (24 atoms, 90 k-points, 720-point k-mesh for the density of states, spin-polarised): 56 s on 16 vCPUs (AMD EPYC)."]}}